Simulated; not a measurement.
{"defect": "interstitial H", "place": "5.3 Å into the amorphous Al₂O₃ from interface 1, the upper cation-terminated (001) face of InP under Al₂O₃", "stack": "Al₂O₃ on In-terminated InP(001)", "series": ["interstitial H in a stack of Al₂O₃ on In-terminated InP(001), by its depth at interface 1, the upper cation-terminated (001) face of InP under Al₂O₃"], "model": "The clean cell has 262 atoms and is 11.8 × 11.8 Å in the plane. It repeats 19 Å of InP and 13 Å of amorphous Al₂O₃, with no vacuum. The cell is a periodic stack of 19 Å of InP(001), at its own r²SCAN lattice in the plane, and 13 Å of amorphous Al₂O₃, of about 3.2 g/cm³. The channel's two faces have 34 In–O and 2 In–H bonds. The film has just enough oxygen to close every shell. The learned potentials NEP89 and PET-MAD melted the film and cooled it over about 140 ps, with restraints that kept the faces' chosen bonds, the layers and a small dipole, and kept it from crystallising. It was chosen from several such quenches for a clean gap and a weak field in the channel, in r²SCAN, as Al₂O₃ on cation-terminated In₀.₅Ga₀.₅As(001), whose elements were then changed. r²SCAN made and undid 12 defects in it, to let it settle, and relaxed its atoms and its period. A real interface has many local structures, and this is only one model. The disorder of so small a cell leaves a built-in field of about 0.5 V/nm in the film, in HSE06, which shifts its levels with depth.", "method": "Plane-wave PAW DFT in our DFT code, with waves that fade out about a cutoff of 510 eV and end at 561, the one k-point (¼, ¼, ¼) and 0.01 eV of Gaussian smearing. The meta-GGA r²SCAN and the screened hybrid HSE06 each relaxed all the atoms, at a fixed lattice. The learned potential PET-MAD, which knows no charge, relaxed 70 starts near this site and proposed 32 forms. Rough neutral single points, and then the relaxed states' orbitals, suggested which charges could be stable with the Fermi level between about -1.4 and 2.9 eV on HSE06's scale below. No charge past ±4 was tried, nor past ±2 in a cell that differs from the clean one only by an O atom or an added H. r²SCAN relaxed the likeliest forms, and some that were built by rule, with the charge +1, 0 or −1. In each charge that it held, it also relaxed any new form among the lowest two that another learned potential found from those forms and 32 or more distortions. That search had two rounds, whose starts and forms are counted together, repeats included. The second had more and other distortions, and handed up to twice as many forms to r²SCAN. HSE06 relaxed the lowest of them and further starts, with the charge +1, 0 or −1. Each charge's lowest state was then solved again, in every functional, with a free spin and a search for lower electronic states. A charge counts only if it stays at the defect. Its periodic images are removed by this study's own solution of Komsa and Pasquarello's model, with a Gaussian charge and a fitted dipole between layers of calculated permittivity, lined up at the far atoms. As a check, HSE06 relaxed each state again in a cell of twice the area, without that search. A layer's band edges are calculated apart, in the same functional on a k-mesh, and lined up by the potential at its inner atoms. They are the bulk material's, and lack a thin layer's confinement, though a monolayer's are those of the lone sheet. A crystal's have r²SCAN's shift from spin–orbit coupling, which nothing else has, and a glass's lie in the tails of its bands. No energy has vibrations or temperature.", "known_errors": "Against 10 measured levels of dangling bonds at Si and SiC under SiO₂, HSE06 was 0.58 eV off on average (28% of the gap). That failed our check, as it did no better between like cases than predicting no change. On Si its +1/0 levels were on average 0.31 eV too low (28%), and its 0/−1 levels 0.13 eV too high (12%). On SiC those of a C adatom over a second-layer C, which may not be the measured centre, were 2.01 eV too high (62%). Against 46 measured levels of main-group defects in bulk crystals, placed in the middle of such stacks' channels, HSE06 gave a value for 43, and was 0.13 eV off on average (7% of the gap). That missed our marks, but beat predicting no change between like cases. Against 24 measured levels of transition metals placed likewise, HSE06 was 0.18 eV off on average (13% of the gap). That passed our check. Against 9 measured levels in insulators, which are less surely assigned, HSE06 gave a value for 7, and was 0.54 eV off on average (8% of the insulator's calculated gap), mostly too low. That missed our marks, but beat predicting no change between like cases. Against 36 measured valence offsets at insulators, HSE06 was 0.73 eV off on average (36% of their size), mostly too low. That missed our marks, but beat predicting no change between like cases. HSE06's isotropic hyperfine couplings were a median of 22% from 9 measured ones. That missed our marks, but beat predicting no change between like cases. This stack's HSE06 barrier for electrons from the valence edge of InP into amorphous Al₂O₃, as a mean over its interfaces, is 0.16 eV (4%) over the median of 2 laboratories' measurements, which span 0.6 eV. A 4×4 k-mesh moved r²SCAN's formation energies of seven defects by up to 0.03 eV (about 1%) in a stack on Si that is 12 Å wide, and a Si vacancy's by 0.18 eV (about 5%) in one of 11 Å. The search for forms had one round unless the method says two, and it can miss a lower one, above all in a glass. After one round, a harder search put some charge over 0.1 eV lower in r²SCAN in 18 of 70 random defects, by 0.55 eV on average (19% of those formation energies) and up to 1.3. After two, a third round did so in 8 of 50 others, by 0.47 eV on average (23% of those formation energies) and up to 1.0. A state with fewer than two unpaired electrons had our DFT code's light search for lower electronic states, and its standard one lowered none of 180 such states. In 139 defects, VASP's r²SCAN levels on the same structures differed by 0.02 eV on average (0.8% of the first layer's HSE06 gap).", "notes": ["The defect may have further levels in its own layer's wider gap, since a charge whose orbital lies in the bands of InP can't be kept on it here.", "At a level outside the gap of InP, one of the two charges would in time give its carrier to those bands. It stays at the defect here, since this thin cell's gap is wider or its own atoms hold it."], "conventions": "Edges, levels and orbitals count from each functional's own valence edge of InP, where that layer comes nearest to the defect. A formation energy has the Fermi level there, and exchanges atoms with H₂ molecules. Atoms keep their numbers in the clean stack. The near atoms' places count from the defect's centre, with z across the layers. Each is at its periodic image nearest that, so a bond may cross the cell's edge. An IAO charge is an atom's charge in our DFT code's intrinsic atomic orbitals. A distortion includes any shift of whole layers against each other, which so small a cell can exaggerate.", "band_edges_eV": {"HSE06": {"InP": {"valence": 0.0, "conduction": 1.32}, "amorphous Al₂O₃": {"valence": -1.47, "conduction": 3.96}}, "HISS": {"InP": {"valence": 0.0, "conduction": 1.7}, "amorphous Al₂O₃": {"valence": -1.93, "conduction": 4.58}}, "TASK": {"InP": {"valence": 0.0, "conduction": 1.78}, "amorphous Al₂O₃": {"valence": -1.0, "conduction": 5.12}}, "r²SCAN": {"InP": {"valence": 0.0, "conduction": 1.0}, "amorphous Al₂O₃": {"valence": -0.91, "conduction": 3.46}}, "G₀W₀ from HSE06, in the bulk crystal, on HSE06's scale, with no like correction to the defect's levels": {"known_error": "G₀W₀'s edges aren't shown to be better than the hybrids'. It has no vertex terms or vibrations, its gap of Si is 1.41 eV, or 26% over the 1.12 measured at room temperature, and a start from r²SCAN made seven crystals' gaps 6 to 15% narrower.", "InP": {"valence": -0.57, "conduction": 0.9}}}, "lowest held charges as the Fermi level rises through the gap of InP": {"HSE06": ["+1"], "HISS": ["+1"], "TASK": ["+1"], "r²SCAN": ["+1"]}, "charge_transition_levels": [{"charges": "+1/0", "eV": {"HSE06": 4.46, "HISS": 4.78, "TASK": 4.5, "r²SCAN": 3.92}, "against InP": {"over the conduction edge": ["HSE06", "HISS", "TASK", "r²SCAN"]}, "in_HSE06": {"both_charges_can_be_the_lowest": false, "mass_weighted_distortion_angstrom_root_u": 8.6, "note": "The two charges differ in their bonds, so the distortion and any relaxation energy include that rebonding, which may have a barrier.", "from the edges of InP, eV": {"over_valence": 4.46, "under_conduction": -3.13}, "from the edges of amorphous Al₂O₃, eV": {"over_valence": 5.93, "under_conduction": -0.49}, "eV in a cell of twice the area": 4.45}}, {"charges": "+1/−1", "eV": {"HSE06": 2.51, "HISS": 2.77, "TASK": 2.39, "r²SCAN": 2.15}, "against InP": {"over the conduction edge": ["HSE06", "HISS", "TASK", "r²SCAN"]}, "in_HSE06": {"both_charges_can_be_the_lowest": true, "note": "The two charges differ in their bonds, so the distortion and any relaxation energy include that rebonding, which may have a barrier.", "from the edges of InP, eV": {"over_valence": 2.51, "under_conduction": -1.19}, "from the edges of amorphous Al₂O₃, eV": {"over_valence": 3.99, "under_conduction": 1.45}, "eV in a cell of twice the area": 2.51}}, {"charges": "0/−1", "eV": {"HSE06": 0.57, "HISS": 0.76, "TASK": 0.28, "r²SCAN": 0.37}, "against InP": {"in the gap": ["HSE06", "HISS", "TASK", "r²SCAN"]}, "in_HSE06": {"both_charges_can_be_the_lowest": false, "note": "The two charges differ in their bonds, so the distortion and any relaxation energy include that rebonding, which may have a barrier.", "from the edges of InP, eV": {"over_valence": 0.57, "under_conduction": 0.75}, "from the edges of amorphous Al₂O₃, eV": {"over_valence": 2.04, "under_conduction": 3.39}, "eV in a cell of twice the area": 0.57}}], "U = E(q+1) + E(q−1) − 2E(q), in eV, by q": {"0": {"HSE06": -3.89, "HISS": -4.02, "TASK": -4.22, "r²SCAN": -3.55}}, "charge_states": [{"charge": "+1", "formation_energy_eV": {"HSE06": -1.88, "HISS": -2.12, "r²SCAN": -1.48}, "in_HSE06": {"net_spin_moment_mu_B": 0, "atoms": [{"atom": "H263", "bonds_angstrom": {"O164": 0.965}, "iao_charge": 0.37}, {"atom": "O132", "bonds_angstrom": {"Al154": 1.777, "Al218": 1.797, "Al244": 1.855}, "bond_angles_degrees": [87.1, 127.1, 127.3], "iao_charge": -0.9, "iao_charge_in_the_clean_stack": -0.89}, {"atom": "Al152", "bonds_angstrom": {"O189": 1.737, "O160": 1.779, "O229": 1.784, "O131": 1.798}, "bond_angles_degrees": [86.7, 103.0, 104.1, 111.0, 113.4, 134.7], "iao_charge": 1.35, "iao_charge_in_the_clean_stack": 1.33}, {"atom": "O164", "bonds_angstrom": {"H263": 0.965, "Al223": 1.845, "Al233": 1.872}, "bond_angles_degrees": [106.6, 111.0, 121.1], "iao_charge": -0.75, "iao_charge_in_the_clean_stack": -0.89}, {"atom": "Al195", "bonds_angstrom": {"O185": 1.725, "O139": 1.744, "O243": 1.802, "O230": 1.821}, "bond_angles_degrees": [86.9, 105.0, 114.2, 115.4, 115.8, 116.1], "iao_charge": 1.34, "iao_charge_in_the_clean_stack": 1.34}, {"atom": "O243", "bonds_angstrom": {"Al195": 1.802, "Al199": 1.936, "Al142": 1.968}, "bond_angles_degrees": [104.7, 109.0, 121.7], "iao_charge": -0.86, "iao_charge_in_the_clean_stack": -0.89}, {"atom": "Al244", "bonds_angstrom": {"O160": 1.766, "O150": 1.767, "O205": 1.778, "O132": 1.855}, "bond_angles_degrees": [88.9, 95.2, 95.4, 109.9, 115.5, 133.8], "iao_charge": 1.32, "iao_charge_in_the_clean_stack": 1.33}], "new_bonds_angstrom": {"O132–Al244": 1.85, "O164–H263": 0.96, "Al195–O243": 1.8}, "broken_bonds_angstrom": {"O132–Al152": 2.65, "O164–Al195": 3.05, "O243–Al244": 2.33}, "largest_move_of_a_host_atom_angstrom": {"within 5 Å": 1.25, "beyond": 0.53}, "included_correction_for_periodic_images_eV": 0.07, "near_atoms_angstrom": {"O131": [0.31, 1.58, 0.44], "H263": [-0.2, -1.73, -0.43], "Al151": [-0.15, 0.56, 1.93], "O182": [-0.12, -0.53, -2.2], "O139": [-2.23, -0.79, -0.41], "O164": [0.14, -2.45, 0.11], "Al147": [1.61, -0.28, -1.85], "O129": [1.49, -0.25, 2.04], "O203": [2.28, -1.19, -0.49], "O185": [-0.95, -1.0, 2.22], "O160": [-1.94, 1.27, 1.36], "Al152": [-1.27, 2.39, 0.16], "Al223": [1.58, -1.9, 1.13], "Al130": [-2.03, 0.15, -1.88], "Al195": [-2.38, -1.21, 1.28], "O229": [-1.72, 1.9, -1.5], "Al181": [1.61, 2.48, -0.36], "O230": [-2.72, -2.91, 0.73], "Al233": [0.28, -3.93, -1.04], "Al244": [-3.69, 1.55, 1.42], "O189": [-1.15, 4.12, 0.03], "O243": [-3.89, -0.67, 2.1], "O150": [-4.54, 1.29, -0.11], "O132": [-3.59, 3.35, 1.01], "Al142": [-3.86, 0.11, 3.91], "O205": [-4.21, 1.79, 3.1], "Al154": [-4.96, 3.09, -0.08], "Al199": [-5.03, -2.23, 2.1], "Al218": [-3.36, 4.71, 2.17]}}, "change of HSE06's formation energy in a cell of twice the area, eV": 0.01, "higher_forms_without_the_electronic_search": {"r²SCAN": [{"eV_higher": 0.48, "net_spin_moment_mu_B": 0, "new_bonds_angstrom": {"O160–H263": 0.99, "O191–Al244": 1.9}, "broken_bonds_angstrom": {"Al151–O160": 2.57, "Al154–O191": 2.73}}, {"eV_higher": 0.55, "net_spin_moment_mu_B": 0, "new_bonds_angstrom": {"O132–Al244": 1.99, "Al152–O204": 1.96, "O160–H263": 0.99, "Al170–O189": 1.99, "O191–Al244": 1.92}, "broken_bonds_angstrom": {"O132–Al152": 2.68, "Al151–O160": 2.45, "Al154–O191": 2.81, "O189–Al208": 2.54, "O204–Al247": 3.33}}, {"eV_higher": 0.75, "net_spin_moment_mu_B": 0, "new_bonds_angstrom": {"O182–H263": 1.0}, "broken_bonds_angstrom": {"Al130–O182": 2.66}}, {"eV_higher": 0.9, "net_spin_moment_mu_B": 0, "new_bonds_angstrom": {"O131–H263": 0.98, "Al218–O254": 2.1}, "broken_bonds_angstrom": {"O131–Al152": 2.83}}, {"eV_higher": 1.06, "net_spin_moment_mu_B": 0, "new_bonds_angstrom": {"O131–H263": 0.99}, "broken_bonds_angstrom": {"O131–Al152": 2.95}}]}}, {"charge": "0", "formation_energy_eV": {"HSE06": 2.58, "HISS": 2.65, "r²SCAN": 2.44}, "in_HSE06": {"net_spin_moment_mu_B": 1, "atoms": [{"atom": "H263", "bonds_angstrom": {}, "iao_charge": 0.04}], "largest_move_of_a_host_atom_angstrom": {"within 5 Å": 0.13, "beyond": 0.03}, "hirshfeld_spins": {"H263": 0.42, "O131": 0.19}, "hyperfine_couplings_MHz": [{"atom": "H263", "isotope": "H-1", "isotropic": 1152.9, "principal_values": [1141.8, 1152.2, 1164.7]}, {"atom": "O131", "isotope": "O-17", "isotropic": -94.0, "principal_values": [-160.3, -61.0, -60.6]}, {"atom": "O182", "isotope": "O-17", "isotropic": -17.9, "principal_values": [-31.0, -11.4, -11.3]}, {"atom": "O164", "isotope": "O-17", "isotropic": -14.7, "principal_values": [-27.6, -8.3, -8.2]}], "localised_orbitals": [{"eV": -0.86, "spin": "up", "filling": 1.0, "share_on_the_near_atoms": 0.62, "largest_shares": {"H263": 0.27, "O131": 0.18, "O204": 0.05, "O164": 0.04}}, {"eV": 2.47, "spin": "down", "filling": 0.0, "share_on_the_near_atoms": 0.78, "largest_shares": {"H263": 0.43, "O131": 0.13}}], "included_correction_for_periodic_images_eV": 0.0, "near_atoms_angstrom": {"H263": [0.0, 0.0, 0.0], "O131": [0.21, 1.78, 0.54], "Al151": [-0.22, 0.6, 1.93], "O182": [-0.18, -0.46, -2.3], "Al195": [-1.37, -1.76, 0.81], "Al147": [1.54, -0.28, -1.83], "O139": [-2.25, -0.86, -0.41], "O164": [0.12, -2.44, 0.2], "O129": [1.49, -0.19, 2.03], "O203": [2.27, -1.24, -0.52], "O185": [-0.91, -1.03, 2.29], "Al223": [1.56, -1.87, 1.14], "O160": [-1.95, 1.22, 1.43], "Al130": [-2.04, 0.15, -1.85], "Al181": [1.54, 2.53, -0.32], "O229": [-1.8, 1.92, -1.41], "Al152": [-1.56, 2.54, 0.3]}}, "change of HSE06's formation energy in a cell of twice the area, eV": 0.0}, {"charge": "−1", "formation_energy_eV": {"HSE06": 3.15, "HISS": 3.41, "r²SCAN": 2.81}, "in_HSE06": {"net_spin_moment_mu_B": 0, "atoms": [{"atom": "H263", "bonds_angstrom": {"Al151": 1.682, "Al195": 1.712}, "bond_angles_degrees": [98.7], "iao_charge": -0.26}], "new_bonds_angstrom": {"In8–O175": 2.47, "Al151–H263": 1.68, "O165–Al213": 2.09, "Al195–H263": 1.71, "Al220–O228": 2.01}, "largest_move_of_a_host_atom_angstrom": {"within 5 Å": 0.33, "beyond": 0.55}, "localised_orbitals": [{"eV": -0.35, "spin": "both", "filling": 1.0, "share_on_the_near_atoms": 0.83, "largest_shares": {"H263": 0.35, "O131": 0.11, "O164": 0.11, "O185": 0.1}}], "included_correction_for_periodic_images_eV": 0.05, "near_atoms_angstrom": {"H263": [-0.19, -0.31, 0.36], "Al151": [-0.17, 0.51, 1.83], "O131": [0.3, 1.88, 0.61], "Al195": [-1.26, -1.58, 0.78], "O182": [-0.18, -0.46, -2.29], "Al147": [1.53, -0.26, -1.79], "O139": [-2.33, -0.84, -0.44], "O129": [1.55, -0.22, 2.03], "O164": [0.13, -2.56, 0.27], "O203": [2.26, -1.26, -0.53], "Al223": [1.56, -1.88, 1.16], "O160": [-1.92, 1.26, 1.43], "Al130": [-2.02, 0.16, -1.85], "O185": [-0.97, -1.08, 2.46], "Al152": [-1.38, 2.5, 0.29], "O229": [-1.75, 1.93, -1.41], "Al181": [1.59, 2.56, -0.3]}}, "change of HSE06's formation energy in a cell of twice the area, eV": 0.0, "higher_forms_without_the_electronic_search": {"r²SCAN": [{"eV_higher": 0.27, "net_spin_moment_mu_B": 0, "new_bonds_angstrom": {"Al168–H263": 1.63, "Al181–H263": 1.82}, "broken_bonds_angstrom": {"O132–Al152": 2.52}}, {"eV_higher": 0.74, "net_spin_moment_mu_B": 0, "new_bonds_angstrom": {"Al147–H263": 1.69, "Al181–H263": 1.84}}, {"eV_higher": 1.16, "net_spin_moment_mu_B": 0, "new_bonds_angstrom": {"In8–O175": 2.41, "O131–Al237": 2.0, "O132–Al244": 2.04, "Al152–H263": 1.78, "O165–Al213": 2.13, "Al181–H263": 1.71, "Al220–O228": 1.99}, "broken_bonds_angstrom": {"O132–Al152": 2.79}}]}}], "agreement_of_the_functionals": {"formation_energies_of_one_sign": "3 of 3"}, "run_times": ["r²SCAN relaxation in our DFT code (262 atoms): 101 s on 16 vCPUs (AMD EPYC).", "search of the defect's forms with the learned potential PET-MAD, 2 runs (263 atoms): 308 to 532 s each on 16 vCPUs (AMD EPYC).", "r²SCAN single point with a search for lower states in our DFT code (262 atoms): 168 s on 16 vCPUs (AMD EPYC).", "r²SCAN rough single points on the proposed forms in our DFT code, 8 runs (263 atoms): 164 to 345 s each on 16 vCPUs (AMD EPYC 9755, Intel Xeon 6975P-C, Intel Xeon Platinum 8124M).", "r²SCAN relaxation in our DFT code, 35 runs (262 to 263 atoms): 14 to 61 s each on one H100.", "relaxations with a learned potential, and not DFT, 6 runs (263 atoms): 9 to 24 s each on one shared H100.", "r²SCAN single point with a search for lower states in our DFT code, 3 runs (263 atoms): 16 to 17 s each on one H100.", "HSE06 relaxation in our DFT code (262 atoms): 233 s on 32 vCPUs (AMD EPYC).", "HSE06 single point with a search for lower states in our DFT code (262 atoms): 54 s on one H200.", "HSE06 relaxation in our DFT code, 6 runs (263 to 525 atoms): 19 to 121 s each on one H100.", "HSE06 single point with a search for lower states in our DFT code, 3 runs (263 atoms): 47 to 50 s each on one H100.", "HISS single point with a search for lower states in our DFT code, 3 runs (263 atoms): 65 to 69 s each on one H100.", "HISS single point with a search for lower states in our DFT code (262 atoms): 61 s on one H200.", "TASK single point with a search for lower states in our DFT code, 3 runs (263 atoms): 14 to 21 s each on one H100.", "TASK single point with a search for lower states in our DFT code (262 atoms): 163 s on 16 vCPUs (AMD EPYC).", "HSE06 relaxation in our DFT code (524 atoms): 54 s on one H200."]}